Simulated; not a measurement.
{"series": "Permittivity and gap: rutile TiO₂ with 1 Dy for Ti in 8 formula units, made neutral, in the lowest arrangement found, stress-free", "what_changes": "what makes it neutral", "about": "These values are gathered from the members' own records, and the series may have further members that aren't given here. A pair of members is compared in the methods that have both. The methods disagree on it if two put it in opposite orders, each by more than any stated margin, and it's otherwise too close to tell if one is within that margin. Signs are counted likewise. A percentage is null where the mean size is within the margin. Agreement between methods doesn't show that they're right.", "quantities": [{"quantity": "1000 over the mean static permittivity", "methods_and_checks": ["DFT in VASP at 0 K, in small ordered cells, from structures that the learned potential PET-MAD proposed. Each functional has its own relaxations. A ferroelectric cell's permittivity is that of one frozen domain. So a dopant or strain that makes it more polar can lower it here, and yet raise it at room temperature, by bringing the Curie point nearer. No such permittivity has a check against measurements. Of the checks against measurements that bear on such cells, r²SCAN+rVV10 passed 1 and missed 3, as the members' records say. It missed the check of changes with doping and alloying. A doped cell is one arrangement in one shape of cell, either of which can decide the sign of a change. Undoped rutile TiO₂ is much too soft here. Its permittivity in r²SCAN+rVV10 is about 270 along a and 440 along c, against a measured 90 and 167 at room temperature, and 115 and 251 at 4 K (Samara and Peercy). So it probably turns polar too readily with strain or dopants. In PBEsol even the stress-free crystal distorts, by its vibration at (½, ½, ¼), which the real one doesn't."], "agreement": {"margin": 0.4, "all methods": {"on_each_pair's_order": {"agree": 2, "disagree": 1}}}}, {"quantity": "the permittivity between fields of ±1 MV/cm along the most polarisable axis", "methods_and_checks": ["DFT in VASP at 0 K, in small ordered cells, from structures that the learned potential PET-MAD proposed. Each functional has its own relaxations. Of the checks against measurements that bear on such cells, r²SCAN+rVV10 passed none and missed 1, as the members' records say. A doped cell is one arrangement in one shape of cell, either of which can decide the sign of a change."], "agreement": {"margin": 3.2, "all methods": {"on_each_pair's_order": {"agree": 2, "disagree": 1}}}}, {"quantity": "the gap, in eV", "methods_and_checks": ["DFT in VASP at 0 K, in small ordered cells, from structures that the learned potential PET-MAD proposed. Each functional has its own relaxations, but for the hybrids and any G₀W₀, which are on the r²SCAN+rVV10 structures. Of the checks against measurements that bear on such cells, HSE06 passed 1 and missed none, as the members' records say. A doped cell is one arrangement in one shape of cell, either of which can decide the sign of a change."], "agreement": {"margin": 0.02, "all methods": {"on_each_pair's_order": {"agree": 2, "disagree": 0, "too_close_to_tell": 1}}}}]}